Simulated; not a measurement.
{"formula": "TiCoGe", "space_group": "P-62m", "property": "surface energy and work function", "of": {"face": "(1 1 -2 1)", "terminations": ["2 Ge, with 2 Ti at 0.19 Å beneath it as cut", "CoGe, with Ti at 0.38 Å beneath it as cut"]}, "method": {"name": "r²SCAN on a slab", "program": "dft", "known_error": "In our r²SCAN tests on four faces of Fe and Ni, work functions were 0.25 to 1.0 eV too low, and Fe's mean surface energy matched measurement; other magnets' are untested."}, "notes": ["Those differ slightly, which adds to the error of any difference between the runs, and can by itself fail a check.", "The slab was started in the crystal's magnetic order, and no other was tried at the face.", "The surface stress is rough: in our test on one face of a metal, it went from 0.8 to 1.9 N/m with the mesh and the thickness.", "The moments are sizes, for each element's outermost atoms, however deep those lie. Each is within a sphere whose radius is about 0.4 of its atom's shortest bond, so a change in that bond at the face changes the value by that alone.", "The cut breaks 17.3 Ti–Co (2.75 to 2.92 Å), 13.5 Ti–Ge (2.60 to 2.64 Å), 9.6 Co–Ge (2.38 to 2.40 Å), 7.7 Ti–Ti (3.25 Å) and 3.9 Co–Co (2.69 Å) bonds per nm², for the two new faces together.", "The slab's two sides differ, so its energy and stress are their means, and any pair of numbers is in the order of the terminations.", "The slab is bare and stoichiometric. A learned potential (PET-OMat) chose its cut and starting positions, from which r²SCAN relaxed it, with its middle held. A reconstruction may have been missed, and no other thickness was tried.", "The remaining notes are on the crystal's structure and ground state.", "r²SCAN can give a metal moments that are too large, or that the real one lacks, and can choose the wrong order."], "structure": {"cell": {"a": 6.263, "c": 3.618}, "sites": [["Ti", "3f", 0.4211, 0, 0], ["Co", "3g", 0.7521, 0, 0.5], ["Ge", "1a", 0, 0, 0], ["Ge", "2d", "1/3", "2/3", 0.5]], "relaxed_in": "r²SCAN", "starting_structure": "a calculated one from the Materials Project", "slab": {"atoms": 90, "thickness_A": 11.8, "surface_cell": {"a": 9.57, "b": 10.85, "gamma": 90.0}}}, "values": {"mean_surface_energy_J_per_m2": 1.83, "work_function_eV": [4.56, 4.48], "mean_tensile_surface_stress_averaged_over_directions_N_per_m": 1.7, "outer_atoms_move_out_from_slab_middle_A": [{"Ge": 0.14}, {"Ge": 0.18, "Co": -0.4}], "moment_within_spheres_of_topmost_atoms_μB": [{"Co": 1.31}, {"Co": 1.34}], "their_moment_within_spheres_in_the_crystal_μB": [{"Co": 1.17}, {"Co": 1.17}]}, "ground_state": {"method": "r²SCAN", "program": "dft", "energy_above_hull_meV_per_atom": 0, "magnetic_order": "antiferromagnetic"}, "run_times": {"this_property": ["The learned potential PET-OMat, first guess at the structure, which DFT may not use (18 atoms): 11 s on 4 vCPUs (AMD EPYC).", "The learned potential PET-OMat, screening and relaxations of candidate slabs, 4 runs: from 10 s (at most 97 atoms) to 2.1 min (at most 96 atoms, 1 face) on 16 vCPUs (Intel Xeon), summing to 5.1 min.", "r²SCAN relaxation in a fixed cell (90 atoms, 16 k-points, spin-polarised, cell with vacuum, 5 steps): 79 min on 32 vCPUs (AMD EPYC).", "r²SCAN single point (90 atoms, 30 k-points, spin-polarised, cell with vacuum): 4.2 min on 32 vCPUs (AMD EPYC).", "r²SCAN single point, 3 runs (spin-polarised): from 43 s (18 atoms, 9×9×9 k-mesh) to 6.0 min (18 atoms, 840 k-points) on 16 vCPUs, summing to 10 min.", "r²SCAN single point (18 atoms, 864 k-points, spin-polarised): 9 s on one H100 GPU.", "r²SCAN relaxation in a fixed cell, 2 runs (36 atoms, spin-polarised, cell with vacuum): 1.7 min (36 k-points, 5 steps) and 4.7 min (30 k-points, 7 steps) on 16 vCPUs (AMD EPYC).", "r²SCAN relaxation in a fixed cell, unfinished (72 atoms, 16 k-points, spin-polarised, cell with vacuum): 5.9 h on 16 vCPUs (AMD EPYC).", "r²SCAN single point (36 atoms, 81 k-points, spin-polarised, cell with vacuum): 6.2 min on 16 vCPUs (AMD EPYC).", "Together these used 145 vCPU-hours and 9 s of an H100.", "These runs were for 4 cuts of its faces together."]}}